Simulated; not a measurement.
{"series": "Oxygen vacancies in amorphous InGaZnO₄", "what_changes": "the rate at which its melt was cooled, of whose effect the cells' later ageing undoes a part", "about": "These values are gathered from the members' own records, and the series may have further members that aren't given here. A pair of members is compared in the methods that have both. The methods disagree on it if two put it in opposite orders, each by more than any stated margin, and it's otherwise too close to tell if one is within that margin. Signs are counted likewise. A percentage is null where the mean size is within the margin. Agreement between methods doesn't show that they're right.", "quantities": [{"quantity": "the share of sites that aren't at charge +2 with the Fermi level at the conduction edge, before any hop, in %", "methods_and_checks": ["Plane-wave PAW DFT, in periodic amorphous cells of about 72 metal atoms that a learned potential quenched and r²SCAN relaxed. r²SCAN found the structures, and the hybrids are single points there. DD-PBE0 has 1/ε∞ of exact exchange, and HISS is a double range-separated hybrid. \"HSE06, relaxed\" is no single point, but has each structure converged again in HSE06. At each charge DFT relaxed starting structures about the site, and for a full shell that stayed there a learned potential proposed more. The lowest form at the site was taken, which needn't be the lowest in the cell. Where hops were searched, it then settled, step by step, into any lower minimum that it reaches with its electrons kept, either over less than 0.2 eV or, if that minimum is no hop away, by a way no higher than its lowest hop. Values are for the settled form unless they say otherwise. A vacancy lies at that O site of the perfect film which is left over when all O are matched to those by the least movement, so it can move while trapped electrons stay on some of the same metals. An ionised one often settles at another site, and its main level then includes that move. Annealing, which wasn't done, would let an ionised one find lower sites and the glass close up further about it, and so raise its levels. A formation energy has the Fermi level at the conduction edge, counts O from ½O₂ and H from ½H₂ at rest, and has Kumagai and Oba's correction for a charge's images. A level (q/q′) is the Fermi level at which those charges tie. Levels are counted from the same method's conduction edge in the perfect cell, with its atoms at rest, so a negative one is in the gap and a positive one in the band. A site that traps nothing in r²SCAN counts as a donor in the hybrids too, in which no search was made. From each method's conduction edge, 29 levels lay on average 0.57 eV higher in r²SCAN than in the RPA with G₀W₀'s edge, and 0.40 higher in HSE06 (19 and 14% of G₀W₀'s gap). DD-PBE0's and HISS's differed from the RPA's by 2 and 5% of it (root mean squares), though their gaps are 17% wider. In a larger sample r²SCAN's offset from the RPA was about 60% greater in Ga₂O₃ than in In-rich films, and HSE06's 35% (from seven and eight levels), so both probably understate a fall in levels with Ga. Shallow forms may ionise in a larger cell, and are commonest in films with little Ga. We found no measured thermodynamic level or formation energy of this defect in an amorphous film, so those and their trends with composition are unchecked. In crystalline ZnO, each method makes the vacancy deep, with no stable +1 charge, as is observed. Its filled level's depth there was 32% (1.0 eV) less than its absorption peak's energy in HSE06, which misses our bar of 0.8 eV, and 9 to 11% less in DD-PBE0 and HISS. With no bar set, 53 neutral vacancies' filled levels in amorphous InGaZnO₄ were compared with the mean optical depths of states in two sorts of transistor, which were put down to vacancies only by comparison with DFT. On average HSE06's were 17 and 31% too shallow, DD-PBE0's 36 and 13% too deep, and HISS's within 15%. HSE06's gap of amorphous InGaZnO₄ is 21% under measured ones, and DD-PBE0's and HISS's are 8 to 9% over."], "members": [{"member": "cooled at 3 K/ps", "note": "Of 32 sites.", "r²SCAN": 9.0, "DD-PBE0": 69.0, "HISS": 59.0}, {"member": "cooled at 10 K/ps", "note": "Of 64 sites.", "r²SCAN": 14.0, "HSE06": 34.0, "DD-PBE0": 73.0, "HISS": 59.0}, {"member": "cooled at 270 K/ps", "note": "Of 32 sites.", "DD-PBE0": 72.0, "HISS": 66.0}]}, {"quantity": "the mean over sites of the level (+2/0) from the conduction edge, in eV", "methods_and_checks": ["Plane-wave PAW DFT, in periodic amorphous cells of about 72 metal atoms that a learned potential quenched and r²SCAN relaxed. r²SCAN found the structures, and the hybrids are single points there. DD-PBE0 has 1/ε∞ of exact exchange, and HISS is a double range-separated hybrid. \"HSE06, relaxed\" is no single point, but has each structure converged again in HSE06. At each charge DFT relaxed starting structures about the site, and for a full shell that stayed there a learned potential proposed more. The lowest form at the site was taken, which needn't be the lowest in the cell. Where hops were searched, it then settled, step by step, into any lower minimum that it reaches with its electrons kept, either over less than 0.2 eV or, if that minimum is no hop away, by a way no higher than its lowest hop. Values are for the settled form unless they say otherwise. A vacancy lies at that O site of the perfect film which is left over when all O are matched to those by the least movement, so it can move while trapped electrons stay on some of the same metals. An ionised one often settles at another site, and its main level then includes that move. Annealing, which wasn't done, would let an ionised one find lower sites and the glass close up further about it, and so raise its levels. A formation energy has the Fermi level at the conduction edge, counts O from ½O₂ and H from ½H₂ at rest, and has Kumagai and Oba's correction for a charge's images. A level (q/q′) is the Fermi level at which those charges tie. Levels are counted from the same method's conduction edge in the perfect cell, with its atoms at rest, so a negative one is in the gap and a positive one in the band. A site that has no such form, as one that traps nothing, has no value. Two sites of a cell that give the same values, as where they lead to one form, count once. The methods share their sites, so they can agree on a difference that is only the sites' scatter, and the margin is only about one standard error of a difference. From each method's conduction edge, 29 levels lay on average 0.57 eV higher in r²SCAN than in the RPA with G₀W₀'s edge, and 0.40 higher in HSE06 (19 and 14% of G₀W₀'s gap). DD-PBE0's and HISS's differed from the RPA's by 2 and 5% of it (root mean squares), though their gaps are 17% wider. In a larger sample r²SCAN's offset from the RPA was about 60% greater in Ga₂O₃ than in In-rich films, and HSE06's 35% (from seven and eight levels), so both probably understate a fall in levels with Ga. Shallow forms may ionise in a larger cell, and are commonest in films with little Ga. We found no measured thermodynamic level or formation energy of this defect in an amorphous film, so those and their trends with composition are unchecked. In crystalline ZnO, each method makes the vacancy deep, with no stable +1 charge, as is observed. Its filled level's depth there was 32% (1.0 eV) less than its absorption peak's energy in HSE06, which misses our bar of 0.8 eV, and 9 to 11% less in DD-PBE0 and HISS. With no bar set, 53 neutral vacancies' filled levels in amorphous InGaZnO₄ were compared with the mean optical depths of states in two sorts of transistor, which were put down to vacancies only by comparison with DFT. On average HSE06's were 17 and 31% too shallow, DD-PBE0's 36 and 13% too deep, and HISS's within 15%. HSE06's gap of amorphous InGaZnO₄ is 21% under measured ones, and DD-PBE0's and HISS's are 8 to 9% over."], "members": [{"member": "cooled at 3 K/ps", "note": "Over 31 of 32 sites, with a standard error of about 0.08. It leaves out the 1 at which r²SCAN traps nothing, and so is probably too deep for the film as a whole. At 2 of those 31 sites it rests on a form that is shallow in r²SCAN, with a filled level over the conduction edge or within 0.3 eV of it, and half or more of such forms ionised in a larger cell.", "r²SCAN": 0.4, "HSE06": 0.21, "DD-PBE0": -0.17, "HISS": -0.07, "HSE06, relaxed": 0.18}, {"member": "cooled at 10 K/ps", "note": "Over 64 of 64 sites, with a standard error of about 0.04. At 6 of those 64 sites it rests on a form that is shallow in r²SCAN, with a filled level over the conduction edge or within 0.3 eV of it, and half or more of such forms ionised in a larger cell.", "r²SCAN": 0.36, "HSE06": 0.16, "DD-PBE0": -0.23, "HISS": -0.13, "HSE06, relaxed": 0.13}, {"member": "cooled at 270 K/ps", "note": "Over 32 of 32 sites, with a standard error of about 0.07. At 1 of those 32 sites it rests on a form that is shallow in r²SCAN, with a filled level over the conduction edge or within 0.3 eV of it, and half or more of such forms ionised in a larger cell.", "r²SCAN": 0.34, "HSE06": 0.13, "DD-PBE0": -0.27, "HISS": -0.17}], "agreement": {"margin": 0.11, "all methods": {"on_each_member's_sign": {"agree": 0, "disagree": 3}, "on_each_pair's_order": {"agree": 0, "disagree": 0, "too_close_to_tell": 3}}, "HSE06 against r²SCAN": {"on_each_member's_sign": {"agree": 3, "disagree": 0}, "on_each_pair's_order": {"agree": 0, "disagree": 0, "too_close_to_tell": 3}, "mean_difference": -0.2, "mean_absolute_difference_as_percent_of_the_mean_size": 54.5, "mean_absolute_difference_in_changes_between_members_as_percent_of_their_mean_size": null}, "DD-PBE0 against r²SCAN": {"on_each_member's_sign": {"agree": 0, "disagree": 3}, "on_each_pair's_order": {"agree": 0, "disagree": 0, "too_close_to_tell": 3}, "mean_difference": -0.59, "mean_absolute_difference_as_percent_of_the_mean_size": 160.9, "mean_absolute_difference_in_changes_between_members_as_percent_of_their_mean_size": null}, "HISS against r²SCAN": {"on_each_member's_sign": {"agree": 0, "disagree": 2, "too_close_to_tell": 1}, "on_each_pair's_order": {"agree": 0, "disagree": 0, "too_close_to_tell": 3}, "mean_difference": -0.49, "mean_absolute_difference_as_percent_of_the_mean_size": 133.6, "mean_absolute_difference_in_changes_between_members_as_percent_of_their_mean_size": null}, "HSE06, relaxed against r²SCAN": {"on_each_member's_sign": {"agree": 2, "disagree": 0}, "on_each_pair's_order": {"agree": 0, "disagree": 0, "too_close_to_tell": 1}, "mean_difference": -0.225, "mean_absolute_difference_as_percent_of_the_mean_size": 59.2, "mean_absolute_difference_in_changes_between_members_as_percent_of_their_mean_size": null}}}, {"quantity": "the mean over sites of the level (+2/0) from the conduction edge once each charge has made the most downhill of its lowest few hops, if any, in eV", "methods_and_checks": ["Plane-wave PAW DFT, in periodic amorphous cells of about 72 metal atoms that a learned potential quenched and r²SCAN relaxed. r²SCAN found the structures, and the hybrids are single points there. DD-PBE0 has 1/ε∞ of exact exchange, and HISS is a double range-separated hybrid. \"HSE06, relaxed\" is no single point, but has each structure converged again in HSE06. At each charge DFT relaxed starting structures about the site, and for a full shell that stayed there a learned potential proposed more. The lowest form at the site was taken, which needn't be the lowest in the cell. Where hops were searched, it then settled, step by step, into any lower minimum that it reaches with its electrons kept, either over less than 0.2 eV or, if that minimum is no hop away, by a way no higher than its lowest hop. Values are for the settled form unless they say otherwise. A vacancy lies at that O site of the perfect film which is left over when all O are matched to those by the least movement, so it can move while trapped electrons stay on some of the same metals. An ionised one often settles at another site, and its main level then includes that move. Annealing, which wasn't done, would let an ionised one find lower sites and the glass close up further about it, and so raise its levels. A formation energy has the Fermi level at the conduction edge, counts O from ½O₂ and H from ½H₂ at rest, and has Kumagai and Oba's correction for a charge's images. A level (q/q′) is the Fermi level at which those charges tie. Levels are counted from the same method's conduction edge in the perfect cell, with its atoms at rest, so a negative one is in the gap and a positive one in the band. A site that has no such form, as one that traps nothing, has no value. Two sites of a cell that give the same values, as where they lead to one form, count once. The methods share their sites, so they can agree on a difference that is only the sites' scatter, and the margin is only about one standard error of a difference. From each method's conduction edge, 29 levels lay on average 0.57 eV higher in r²SCAN than in the RPA with G₀W₀'s edge, and 0.40 higher in HSE06 (19 and 14% of G₀W₀'s gap). DD-PBE0's and HISS's differed from the RPA's by 2 and 5% of it (root mean squares), though their gaps are 17% wider. In a larger sample r²SCAN's offset from the RPA was about 60% greater in Ga₂O₃ than in In-rich films, and HSE06's 35% (from seven and eight levels), so both probably understate a fall in levels with Ga. Shallow forms may ionise in a larger cell, and are commonest in films with little Ga. We found no measured thermodynamic level or formation energy of this defect in an amorphous film, so those and their trends with composition are unchecked. In crystalline ZnO, each method makes the vacancy deep, with no stable +1 charge, as is observed. Its filled level's depth there was 32% (1.0 eV) less than its absorption peak's energy in HSE06, which misses our bar of 0.8 eV, and 9 to 11% less in DD-PBE0 and HISS. With no bar set, 53 neutral vacancies' filled levels in amorphous InGaZnO₄ were compared with the mean optical depths of states in two sorts of transistor, which were put down to vacancies only by comparison with DFT. On average HSE06's were 17 and 31% too shallow, DD-PBE0's 36 and 13% too deep, and HISS's within 15%. HSE06's gap of amorphous InGaZnO₄ is 21% under measured ones, and DD-PBE0's and HISS's are 8 to 9% over."], "members": [{"member": "cooled at 3 K/ps", "note": "Over 30 of 32 sites, with a standard error of about 0.06. It leaves out the 1 at which r²SCAN traps nothing, and so is probably too deep for the film as a whole. At 2 of those 30 sites it rests on a form that is shallow in r²SCAN, with a filled level over the conduction edge or within 0.3 eV of it, and half or more of such forms ionised in a larger cell.", "r²SCAN": 0.49, "HSE06": 0.31, "DD-PBE0": -0.08, "HISS": 0.03, "HSE06, relaxed": 0.28}, {"member": "cooled at 10 K/ps", "note": "Over 60 of 64 sites, with a standard error of about 0.04. At 4 of those 60 sites it rests on a form that is shallow in r²SCAN, with a filled level over the conduction edge or within 0.3 eV of it, and half or more of such forms ionised in a larger cell.", "r²SCAN": 0.47, "HSE06": 0.27, "DD-PBE0": -0.13, "HISS": -0.04, "HSE06, relaxed": 0.24}, {"member": "cooled at 270 K/ps", "note": "Over 26 of 32 sites, with a standard error of about 0.07. At 1 of those 26 sites it rests on a form that is shallow in r²SCAN, with a filled level over the conduction edge or within 0.3 eV of it, and half or more of such forms ionised in a larger cell.", "r²SCAN": 0.34, "HSE06": 0.14, "DD-PBE0": -0.27, "HISS": -0.16, "HSE06, relaxed": 0.11}], "agreement": {"margin": 0.1, "all methods": {"on_each_member's_sign": {"agree": 0, "disagree": 2, "too_close_to_tell": 1}, "on_each_pair's_order": {"agree": 2, "disagree": 0, "too_close_to_tell": 1}}, "HSE06 against r²SCAN": {"on_each_member's_sign": {"agree": 3, "disagree": 0}, "on_each_pair's_order": {"agree": 2, "disagree": 0, "too_close_to_tell": 1}, "mean_difference": -0.193, "mean_absolute_difference_as_percent_of_the_mean_size": 44.6, "mean_absolute_difference_in_changes_between_members_as_percent_of_their_mean_size": null}, "DD-PBE0 against r²SCAN": {"on_each_member's_sign": {"agree": 0, "disagree": 2, "too_close_to_tell": 1}, "on_each_pair's_order": {"agree": 2, "disagree": 0, "too_close_to_tell": 1}, "mean_difference": -0.593, "mean_absolute_difference_as_percent_of_the_mean_size": 136.9, "mean_absolute_difference_in_changes_between_members_as_percent_of_their_mean_size": null}, "HISS against r²SCAN": {"on_each_member's_sign": {"agree": 0, "disagree": 1, "too_close_to_tell": 2}, "on_each_pair's_order": {"agree": 2, "disagree": 0, "too_close_to_tell": 1}, "mean_difference": -0.49, "mean_absolute_difference_as_percent_of_the_mean_size": 113.1, "mean_absolute_difference_in_changes_between_members_as_percent_of_their_mean_size": null}, "HSE06, relaxed against r²SCAN": {"on_each_member's_sign": {"agree": 3, "disagree": 0}, "on_each_pair's_order": {"agree": 2, "disagree": 0, "too_close_to_tell": 1}, "mean_difference": -0.223, "mean_absolute_difference_as_percent_of_the_mean_size": 51.5, "mean_absolute_difference_in_changes_between_members_as_percent_of_their_mean_size": null}}}, {"quantity": "the mean over sites of the level (+2/0) from the conduction edge with both charges at the chosen site, before any settling elsewhere, in eV", "methods_and_checks": ["Plane-wave PAW DFT, in periodic amorphous cells of about 72 metal atoms that a learned potential quenched and r²SCAN relaxed. r²SCAN found the structures, and the hybrids are single points there. DD-PBE0 has 1/ε∞ of exact exchange, and HISS is a double range-separated hybrid. \"HSE06, relaxed\" is no single point, but has each structure converged again in HSE06. At each charge DFT relaxed starting structures about the site, and for a full shell that stayed there a learned potential proposed more. The lowest form at the site was taken, which needn't be the lowest in the cell. Where hops were searched, it then settled, step by step, into any lower minimum that it reaches with its electrons kept, either over less than 0.2 eV or, if that minimum is no hop away, by a way no higher than its lowest hop. Values are for the settled form unless they say otherwise. A vacancy lies at that O site of the perfect film which is left over when all O are matched to those by the least movement, so it can move while trapped electrons stay on some of the same metals. An ionised one often settles at another site, and its main level then includes that move. Annealing, which wasn't done, would let an ionised one find lower sites and the glass close up further about it, and so raise its levels. A formation energy has the Fermi level at the conduction edge, counts O from ½O₂ and H from ½H₂ at rest, and has Kumagai and Oba's correction for a charge's images. A level (q/q′) is the Fermi level at which those charges tie. Levels are counted from the same method's conduction edge in the perfect cell, with its atoms at rest, so a negative one is in the gap and a positive one in the band. A site that has no such form, as one that traps nothing, has no value. Two sites of a cell that give the same values, as where they lead to one form, count once. The methods share their sites, so they can agree on a difference that is only the sites' scatter, and the margin is only about one standard error of a difference. From each method's conduction edge, 29 levels lay on average 0.57 eV higher in r²SCAN than in the RPA with G₀W₀'s edge, and 0.40 higher in HSE06 (19 and 14% of G₀W₀'s gap). DD-PBE0's and HISS's differed from the RPA's by 2 and 5% of it (root mean squares), though their gaps are 17% wider. In a larger sample r²SCAN's offset from the RPA was about 60% greater in Ga₂O₃ than in In-rich films, and HSE06's 35% (from seven and eight levels), so both probably understate a fall in levels with Ga. Shallow forms may ionise in a larger cell, and are commonest in films with little Ga. We found no measured thermodynamic level or formation energy of this defect in an amorphous film, so those and their trends with composition are unchecked. In crystalline ZnO, each method makes the vacancy deep, with no stable +1 charge, as is observed. Its filled level's depth there was 32% (1.0 eV) less than its absorption peak's energy in HSE06, which misses our bar of 0.8 eV, and 9 to 11% less in DD-PBE0 and HISS. With no bar set, 53 neutral vacancies' filled levels in amorphous InGaZnO₄ were compared with the mean optical depths of states in two sorts of transistor, which were put down to vacancies only by comparison with DFT. On average HSE06's were 17 and 31% too shallow, DD-PBE0's 36 and 13% too deep, and HISS's within 15%. HSE06's gap of amorphous InGaZnO₄ is 21% under measured ones, and DD-PBE0's and HISS's are 8 to 9% over."], "members": [{"member": "cooled at 3 K/ps", "note": "Over 28 of 32 sites, with a standard error of about 0.07. It leaves out the 1 at which r²SCAN traps nothing, and so is probably too deep for the film as a whole. At 2 of those 28 sites it rests on a form that is shallow in r²SCAN, with a filled level over the conduction edge or within 0.3 eV of it, and half or more of such forms ionised in a larger cell.", "r²SCAN": 0.07, "HSE06": -0.15, "DD-PBE0": -0.54, "HISS": -0.48, "HSE06, relaxed": -0.17}, {"member": "cooled at 10 K/ps", "note": "Over 61 of 64 sites, with a standard error of about 0.04. At 6 of those 61 sites it rests on a form that is shallow in r²SCAN, with a filled level over the conduction edge or within 0.3 eV of it, and half or more of such forms ionised in a larger cell.", "r²SCAN": 0.19, "HSE06": -0.01, "DD-PBE0": -0.4, "HISS": -0.31, "HSE06, relaxed": -0.04}, {"member": "cooled at 270 K/ps", "note": "Over 32 of 32 sites, with a standard error of about 0.06. At 1 of those 32 sites it rests on a form that is shallow in r²SCAN, with a filled level over the conduction edge or within 0.3 eV of it, and half or more of such forms ionised in a larger cell.", "r²SCAN": 0.17, "HSE06": -0.05, "DD-PBE0": -0.45, "HISS": -0.35}], "agreement": {"margin": 0.1, "all methods": {"on_each_member's_sign": {"agree": 0, "disagree": 2, "too_close_to_tell": 1}, "on_each_pair's_order": {"agree": 1, "disagree": 0, "too_close_to_tell": 2}}, "HSE06 against r²SCAN": {"on_each_member's_sign": {"agree": 0, "disagree": 0, "too_close_to_tell": 3}, "on_each_pair's_order": {"agree": 1, "disagree": 0, "too_close_to_tell": 2}, "mean_difference": -0.213, "mean_absolute_difference_as_percent_of_the_mean_size": 148.8, "mean_absolute_difference_in_changes_between_members_as_percent_of_their_mean_size": null}, "DD-PBE0 against r²SCAN": {"on_each_member's_sign": {"agree": 0, "disagree": 2, "too_close_to_tell": 1}, "on_each_pair's_order": {"agree": 1, "disagree": 0, "too_close_to_tell": 2}, "mean_difference": -0.607, "mean_absolute_difference_as_percent_of_the_mean_size": 423.3, "mean_absolute_difference_in_changes_between_members_as_percent_of_their_mean_size": null}, "HISS against r²SCAN": {"on_each_member's_sign": {"agree": 0, "disagree": 2, "too_close_to_tell": 1}, "on_each_pair's_order": {"agree": 1, "disagree": 0, "too_close_to_tell": 2}, "mean_difference": -0.523, "mean_absolute_difference_as_percent_of_the_mean_size": 365.1, "mean_absolute_difference_in_changes_between_members_as_percent_of_their_mean_size": null}, "HSE06, relaxed against r²SCAN": {"on_each_member's_sign": {"agree": 0, "disagree": 0, "too_close_to_tell": 2}, "on_each_pair's_order": {"agree": 1, "disagree": 0}, "mean_difference": -0.235, "mean_absolute_difference_as_percent_of_the_mean_size": 180.8, "mean_absolute_difference_in_changes_between_members_as_percent_of_their_mean_size": 8.3}}}, {"quantity": "the mean over sites of the formation energy at charge +2, in eV", "methods_and_checks": ["Plane-wave PAW DFT, in periodic amorphous cells of about 72 metal atoms that a learned potential quenched and r²SCAN relaxed. r²SCAN found the structures, and the hybrids are single points there. DD-PBE0 has 1/ε∞ of exact exchange, and HISS is a double range-separated hybrid. \"HSE06, relaxed\" is no single point, but has each structure converged again in HSE06. At each charge DFT relaxed starting structures about the site, and for a full shell that stayed there a learned potential proposed more. The lowest form at the site was taken, which needn't be the lowest in the cell. Where hops were searched, it then settled, step by step, into any lower minimum that it reaches with its electrons kept, either over less than 0.2 eV or, if that minimum is no hop away, by a way no higher than its lowest hop. Values are for the settled form unless they say otherwise. A vacancy lies at that O site of the perfect film which is left over when all O are matched to those by the least movement, so it can move while trapped electrons stay on some of the same metals. An ionised one often settles at another site, and its main level then includes that move. Annealing, which wasn't done, would let an ionised one find lower sites and the glass close up further about it, and so raise its levels. A formation energy has the Fermi level at the conduction edge, counts O from ½O₂ and H from ½H₂ at rest, and has Kumagai and Oba's correction for a charge's images. A level (q/q′) is the Fermi level at which those charges tie. Levels are counted from the same method's conduction edge in the perfect cell, with its atoms at rest, so a negative one is in the gap and a positive one in the band. A site that has no such form, as one that traps nothing, has no value. Two sites of a cell that give the same values, as where they lead to one form, count once. The methods share their sites, so they can agree on a difference that is only the sites' scatter, and the margin is only about one standard error of a difference. From each method's conduction edge, 29 levels lay on average 0.57 eV higher in r²SCAN than in the RPA with G₀W₀'s edge, and 0.40 higher in HSE06 (19 and 14% of G₀W₀'s gap). DD-PBE0's and HISS's differed from the RPA's by 2 and 5% of it (root mean squares), though their gaps are 17% wider. In a larger sample r²SCAN's offset from the RPA was about 60% greater in Ga₂O₃ than in In-rich films, and HSE06's 35% (from seven and eight levels), so both probably understate a fall in levels with Ga. Shallow forms may ionise in a larger cell, and are commonest in films with little Ga. We found no measured thermodynamic level or formation energy of this defect in an amorphous film, so those and their trends with composition are unchecked. In crystalline ZnO, each method makes the vacancy deep, with no stable +1 charge, as is observed. Its filled level's depth there was 32% (1.0 eV) less than its absorption peak's energy in HSE06, which misses our bar of 0.8 eV, and 9 to 11% less in DD-PBE0 and HISS. With no bar set, 53 neutral vacancies' filled levels in amorphous InGaZnO₄ were compared with the mean optical depths of states in two sorts of transistor, which were put down to vacancies only by comparison with DFT. On average HSE06's were 17 and 31% too shallow, DD-PBE0's 36 and 13% too deep, and HISS's within 15%. HSE06's gap of amorphous InGaZnO₄ is 21% under measured ones, and DD-PBE0's and HISS's are 8 to 9% over."], "members": [{"member": "cooled at 3 K/ps", "note": "Over 32 of 32 sites, with a standard error of about 0.13.", "r²SCAN": 2.88, "HSE06": 3.06, "DD-PBE0": 3.89, "HISS": 4.06, "HSE06, relaxed": 3.12}, {"member": "cooled at 10 K/ps", "note": "Over 64 of 64 sites, with a standard error of about 0.08.", "r²SCAN": 2.97, "HSE06": 3.18, "DD-PBE0": 4.03, "HISS": 4.21, "HSE06, relaxed": 3.24}, {"member": "cooled at 270 K/ps", "note": "Over 29 of 32 sites, with a standard error of about 0.14.", "r²SCAN": 3.0, "HSE06": 3.24, "DD-PBE0": 4.11, "HISS": 4.29, "HSE06, relaxed": 3.3}], "agreement": {"margin": 0.2, "all methods": {"on_each_member's_sign": {"agree": 3, "disagree": 0}, "on_each_pair's_order": {"agree": 0, "disagree": 0, "too_close_to_tell": 3}}, "HSE06 against r²SCAN": {"on_each_member's_sign": {"agree": 3, "disagree": 0}, "on_each_pair's_order": {"agree": 0, "disagree": 0, "too_close_to_tell": 3}, "mean_difference": 0.21, "mean_absolute_difference_as_percent_of_the_mean_size": 7.1, "mean_absolute_difference_in_changes_between_members_as_percent_of_their_mean_size": null}, "DD-PBE0 against r²SCAN": {"on_each_member's_sign": {"agree": 3, "disagree": 0}, "on_each_pair's_order": {"agree": 0, "disagree": 0, "too_close_to_tell": 3}, "mean_difference": 1.06, "mean_absolute_difference_as_percent_of_the_mean_size": 35.9, "mean_absolute_difference_in_changes_between_members_as_percent_of_their_mean_size": null}, "HISS against r²SCAN": {"on_each_member's_sign": {"agree": 3, "disagree": 0}, "on_each_pair's_order": {"agree": 0, "disagree": 0, "too_close_to_tell": 3}, "mean_difference": 1.24, "mean_absolute_difference_as_percent_of_the_mean_size": 41.9, "mean_absolute_difference_in_changes_between_members_as_percent_of_their_mean_size": null}, "HSE06, relaxed against r²SCAN": {"on_each_member's_sign": {"agree": 3, "disagree": 0}, "on_each_pair's_order": {"agree": 0, "disagree": 0, "too_close_to_tell": 3}, "mean_difference": 0.27, "mean_absolute_difference_as_percent_of_the_mean_size": 9.2, "mean_absolute_difference_in_changes_between_members_as_percent_of_their_mean_size": null}}}, {"quantity": "the mean over sites of the formation energy at charge 0, in eV", "methods_and_checks": ["Plane-wave PAW DFT, in periodic amorphous cells of about 72 metal atoms that a learned potential quenched and r²SCAN relaxed. r²SCAN found the structures, and the hybrids are single points there. DD-PBE0 has 1/ε∞ of exact exchange, and HISS is a double range-separated hybrid. \"HSE06, relaxed\" is no single point, but has each structure converged again in HSE06. At each charge DFT relaxed starting structures about the site, and for a full shell that stayed there a learned potential proposed more. The lowest form at the site was taken, which needn't be the lowest in the cell. Where hops were searched, it then settled, step by step, into any lower minimum that it reaches with its electrons kept, either over less than 0.2 eV or, if that minimum is no hop away, by a way no higher than its lowest hop. Values are for the settled form unless they say otherwise. A vacancy lies at that O site of the perfect film which is left over when all O are matched to those by the least movement, so it can move while trapped electrons stay on some of the same metals. An ionised one often settles at another site, and its main level then includes that move. Annealing, which wasn't done, would let an ionised one find lower sites and the glass close up further about it, and so raise its levels. A formation energy has the Fermi level at the conduction edge, counts O from ½O₂ and H from ½H₂ at rest, and has Kumagai and Oba's correction for a charge's images. A level (q/q′) is the Fermi level at which those charges tie. Levels are counted from the same method's conduction edge in the perfect cell, with its atoms at rest, so a negative one is in the gap and a positive one in the band. A site that has no such form, as one that traps nothing, has no value. Two sites of a cell that give the same values, as where they lead to one form, count once. The methods share their sites, so they can agree on a difference that is only the sites' scatter, and the margin is only about one standard error of a difference. From each method's conduction edge, 29 levels lay on average 0.57 eV higher in r²SCAN than in the RPA with G₀W₀'s edge, and 0.40 higher in HSE06 (19 and 14% of G₀W₀'s gap). DD-PBE0's and HISS's differed from the RPA's by 2 and 5% of it (root mean squares), though their gaps are 17% wider. In a larger sample r²SCAN's offset from the RPA was about 60% greater in Ga₂O₃ than in In-rich films, and HSE06's 35% (from seven and eight levels), so both probably understate a fall in levels with Ga. Shallow forms may ionise in a larger cell, and are commonest in films with little Ga. We found no measured thermodynamic level or formation energy of this defect in an amorphous film, so those and their trends with composition are unchecked. In crystalline ZnO, each method makes the vacancy deep, with no stable +1 charge, as is observed. Its filled level's depth there was 32% (1.0 eV) less than its absorption peak's energy in HSE06, which misses our bar of 0.8 eV, and 9 to 11% less in DD-PBE0 and HISS. With no bar set, 53 neutral vacancies' filled levels in amorphous InGaZnO₄ were compared with the mean optical depths of states in two sorts of transistor, which were put down to vacancies only by comparison with DFT. On average HSE06's were 17 and 31% too shallow, DD-PBE0's 36 and 13% too deep, and HISS's within 15%. HSE06's gap of amorphous InGaZnO₄ is 21% under measured ones, and DD-PBE0's and HISS's are 8 to 9% over."], "members": [{"member": "cooled at 3 K/ps", "note": "Over 31 of 32 sites, with a standard error of about 0.07. At 2 of those 31 sites it rests on a form that is shallow in r²SCAN, with a filled level over the conduction edge or within 0.3 eV of it, and half or more of such forms ionised in a larger cell.", "r²SCAN": 3.68, "HSE06": 3.5, "DD-PBE0": 3.56, "HISS": 3.94, "HSE06, relaxed": 3.5}, {"member": "cooled at 10 K/ps", "note": "Over 64 of 64 sites, with a standard error of about 0.06. At 6 of those 64 sites it rests on a form that is shallow in r²SCAN, with a filled level over the conduction edge or within 0.3 eV of it, and half or more of such forms ionised in a larger cell.", "r²SCAN": 3.7, "HSE06": 3.5, "DD-PBE0": 3.57, "HISS": 3.94, "HSE06, relaxed": 3.5}, {"member": "cooled at 270 K/ps", "note": "Over 26 of 32 sites, with a standard error of about 0.09. At 1 of those 26 sites it rests on a form that is shallow in r²SCAN, with a filled level over the conduction edge or within 0.3 eV of it, and half or more of such forms ionised in a larger cell.", "r²SCAN": 3.66, "HSE06": 3.47, "DD-PBE0": 3.54, "HISS": 3.91, "HSE06, relaxed": 3.46}], "agreement": {"margin": 0.13, "all methods": {"on_each_member's_sign": {"agree": 3, "disagree": 0}, "on_each_pair's_order": {"agree": 0, "disagree": 0, "too_close_to_tell": 3}}, "HSE06 against r²SCAN": {"on_each_member's_sign": {"agree": 3, "disagree": 0}, "on_each_pair's_order": {"agree": 0, "disagree": 0, "too_close_to_tell": 3}, "mean_difference": -0.19, "mean_absolute_difference_as_percent_of_the_mean_size": 5.2, "mean_absolute_difference_in_changes_between_members_as_percent_of_their_mean_size": null}, "DD-PBE0 against r²SCAN": {"on_each_member's_sign": {"agree": 3, "disagree": 0}, "on_each_pair's_order": {"agree": 0, "disagree": 0, "too_close_to_tell": 3}, "mean_difference": -0.123, "mean_absolute_difference_as_percent_of_the_mean_size": 3.4, "mean_absolute_difference_in_changes_between_members_as_percent_of_their_mean_size": null}, "HISS against r²SCAN": {"on_each_member's_sign": {"agree": 3, "disagree": 0}, "on_each_pair's_order": {"agree": 0, "disagree": 0, "too_close_to_tell": 3}, "mean_difference": 0.25, "mean_absolute_difference_as_percent_of_the_mean_size": 6.8, "mean_absolute_difference_in_changes_between_members_as_percent_of_their_mean_size": null}, "HSE06, relaxed against r²SCAN": {"on_each_member's_sign": {"agree": 3, "disagree": 0}, "on_each_pair's_order": {"agree": 0, "disagree": 0, "too_close_to_tell": 3}, "mean_difference": -0.193, "mean_absolute_difference_as_percent_of_the_mean_size": 5.3, "mean_absolute_difference_in_changes_between_members_as_percent_of_their_mean_size": null}}}, {"quantity": "the mean over sites of the trapped electrons' Kohn–Sham level, where it's the highest filled one, at charge 0, from the conduction edge, in eV", "methods_and_checks": ["Plane-wave PAW DFT, in periodic amorphous cells of about 72 metal atoms that a learned potential quenched and r²SCAN relaxed. r²SCAN found the structures, and the hybrids are single points there. DD-PBE0 has 1/ε∞ of exact exchange, and HISS is a double range-separated hybrid. \"HSE06, relaxed\" is no single point, but has each structure converged again in HSE06. At each charge DFT relaxed starting structures about the site, and for a full shell that stayed there a learned potential proposed more. The lowest form at the site was taken, which needn't be the lowest in the cell. Where hops were searched, it then settled, step by step, into any lower minimum that it reaches with its electrons kept, either over less than 0.2 eV or, if that minimum is no hop away, by a way no higher than its lowest hop. Values are for the settled form unless they say otherwise. A vacancy lies at that O site of the perfect film which is left over when all O are matched to those by the least movement, so it can move while trapped electrons stay on some of the same metals. An ionised one often settles at another site, and its main level then includes that move. Annealing, which wasn't done, would let an ionised one find lower sites and the glass close up further about it, and so raise its levels. A formation energy has the Fermi level at the conduction edge, counts O from ½O₂ and H from ½H₂ at rest, and has Kumagai and Oba's correction for a charge's images. A level (q/q′) is the Fermi level at which those charges tie. Levels are counted from the same method's conduction edge in the perfect cell, with its atoms at rest, so a negative one is in the gap and a positive one in the band. A site that has no such form, as one that traps nothing, has no value. Two sites of a cell that give the same values, as where they lead to one form, count once. The methods share their sites, so they can agree on a difference that is only the sites' scatter, and the margin is only about one standard error of a difference. From each method's conduction edge, 29 levels lay on average 0.57 eV higher in r²SCAN than in the RPA with G₀W₀'s edge, and 0.40 higher in HSE06 (19 and 14% of G₀W₀'s gap). DD-PBE0's and HISS's differed from the RPA's by 2 and 5% of it (root mean squares), though their gaps are 17% wider. In a larger sample r²SCAN's offset from the RPA was about 60% greater in Ga₂O₃ than in In-rich films, and HSE06's 35% (from seven and eight levels), so both probably understate a fall in levels with Ga. Shallow forms may ionise in a larger cell, and are commonest in films with little Ga. We found no measured thermodynamic level or formation energy of this defect in an amorphous film, so those and their trends with composition are unchecked. In crystalline ZnO, each method makes the vacancy deep, with no stable +1 charge, as is observed. Its filled level's depth there was 32% (1.0 eV) less than its absorption peak's energy in HSE06, which misses our bar of 0.8 eV, and 9 to 11% less in DD-PBE0 and HISS. With no bar set, 53 neutral vacancies' filled levels in amorphous InGaZnO₄ were compared with the mean optical depths of states in two sorts of transistor, which were put down to vacancies only by comparison with DFT. On average HSE06's were 17 and 31% too shallow, DD-PBE0's 36 and 13% too deep, and HISS's within 15%. HSE06's gap of amorphous InGaZnO₄ is 21% under measured ones, and DD-PBE0's and HISS's are 8 to 9% over."], "members": [{"member": "cooled at 3 K/ps", "note": "Over 31 of 32 sites, with a standard error of about 0.07. It leaves out any site whose level is buried in the valence band in one of these methods, and so may be too shallow. At 2 of those 31 sites it rests on a form that is shallow in r²SCAN, with a filled level over the conduction edge or within 0.3 eV of it, and half or more of such forms ionised in a larger cell.", "r²SCAN": -0.84, "HSE06": -1.47, "DD-PBE0": -2.31, "HISS": -2.02, "HSE06, relaxed": -1.53}, {"member": "cooled at 10 K/ps", "note": "Over 62 of 64 sites, with a standard error of about 0.05. It leaves out any site whose level is buried in the valence band in one of these methods, and so may be too shallow. At 6 of those 62 sites it rests on a form that is shallow in r²SCAN, with a filled level over the conduction edge or within 0.3 eV of it, and half or more of such forms ionised in a larger cell.", "r²SCAN": -0.68, "HSE06": -1.27, "DD-PBE0": -2.11, "HISS": -1.77, "HSE06, relaxed": -1.36}, {"member": "cooled at 270 K/ps", "note": "Over 26 of 32 sites, with a standard error of about 0.08. It leaves out any site whose level is buried in the valence band in one of these methods, and so may be too shallow. At 1 of those 26 sites it rests on a form that is shallow in r²SCAN, with a filled level over the conduction edge or within 0.3 eV of it, and half or more of such forms ionised in a larger cell.", "r²SCAN": -0.79, "HSE06": -1.39, "DD-PBE0": -2.25, "HISS": -1.9, "HSE06, relaxed": -1.47}], "agreement": {"margin": 0.11, "all methods": {"on_each_member's_sign": {"agree": 3, "disagree": 0}, "on_each_pair's_order": {"agree": 1, "disagree": 0, "too_close_to_tell": 2}}, "HSE06 against r²SCAN": {"on_each_member's_sign": {"agree": 3, "disagree": 0}, "on_each_pair's_order": {"agree": 1, "disagree": 0, "too_close_to_tell": 2}, "mean_difference": -0.607, "mean_absolute_difference_as_percent_of_the_mean_size": 78.8, "mean_absolute_difference_in_changes_between_members_as_percent_of_their_mean_size": null}, "DD-PBE0 against r²SCAN": {"on_each_member's_sign": {"agree": 3, "disagree": 0}, "on_each_pair's_order": {"agree": 1, "disagree": 0, "too_close_to_tell": 2}, "mean_difference": -1.45, "mean_absolute_difference_as_percent_of_the_mean_size": 188.7, "mean_absolute_difference_in_changes_between_members_as_percent_of_their_mean_size": null}, "HISS against r²SCAN": {"on_each_member's_sign": {"agree": 3, "disagree": 0}, "on_each_pair's_order": {"agree": 1, "disagree": 0, "too_close_to_tell": 2}, "mean_difference": -1.13, "mean_absolute_difference_as_percent_of_the_mean_size": 146.3, "mean_absolute_difference_in_changes_between_members_as_percent_of_their_mean_size": null}, "HSE06, relaxed against r²SCAN": {"on_each_member's_sign": {"agree": 3, "disagree": 0}, "on_each_pair's_order": {"agree": 1, "disagree": 0, "too_close_to_tell": 2}, "mean_difference": -0.683, "mean_absolute_difference_as_percent_of_the_mean_size": 88.7, "mean_absolute_difference_in_changes_between_members_as_percent_of_their_mean_size": null}}}, {"quantity": "the mean over sites of the barrier of the lowest hop found at charge +2 (the vacancy moves), in eV", "methods_and_checks": ["Plane-wave PAW DFT, in periodic amorphous cells of about 72 metal atoms that a learned potential quenched and r²SCAN relaxed. r²SCAN found the structures, and the hybrids are single points there. DD-PBE0 has 1/ε∞ of exact exchange, and HISS is a double range-separated hybrid. \"HSE06, relaxed\" is no single point, but has each structure converged again in HSE06. At each charge DFT relaxed starting structures about the site, and for a full shell that stayed there a learned potential proposed more. The lowest form at the site was taken, which needn't be the lowest in the cell. Where hops were searched, it then settled, step by step, into any lower minimum that it reaches with its electrons kept, either over less than 0.2 eV or, if that minimum is no hop away, by a way no higher than its lowest hop. Values are for the settled form unless they say otherwise. A vacancy lies at that O site of the perfect film which is left over when all O are matched to those by the least movement, so it can move while trapped electrons stay on some of the same metals. An ionised one often settles at another site, and its main level then includes that move. Annealing, which wasn't done, would let an ionised one find lower sites and the glass close up further about it, and so raise its levels. A hop moves an O or H by over 1.5 Å to another site, or changes what an H is bonded to. It keeps any trapped electrons at every minimum and saddle on its way, and in r²SCAN has a barrier back of at least 0.15 eV. Its barrier is r²SCAN's highest saddle over the start, with no zero-point energy or correction for images. Where it has several, those within 0.1 eV of that one were tested too, and some lower ones, as where its prefactor is large. Its rate adds the waiting time over any of them that lengthens the wait by a quarter or more in some method. An untested one may still be the slowest. A rate is along that one way, and counts no time in any minimum but the start. A hop's end may fall further. A single hop may be undone, so these aren't the activation energies of diffusion. A hop is a site's lowest of its sort in r²SCAN, even where the defect would sooner ionise. A site has no value where none of that sort was converged, and may have none where its search suggests a lower one, so those that have one needn't be typical. Nor has it one in a method in which the hop is shallow, with a filled level at its start or a counted saddle over the conduction edge or within 0.3 eV of it. Two sites of a cell that give the same values, as where they lead to one form, count once. The methods share their sites, so they can agree on a difference that is only the sites' scatter, and the margin is only about one standard error of a difference. Against the RPA at the same structures, 36 barriers of defects with H were on average 12% lower in r²SCAN, and 7 to 8% in HSE06 and DD-PBE0, while HISS's scattered by 12%. For 24 of bare vacancies, the root mean square difference was 5% in HSE06 and DD-PBE0, 10% in r²SCAN and 14% in HISS. Converged again in cells eight times as large, in r²SCAN at the lower cutoff, 61 barriers moved by 0.10 eV (root mean square; 12% of their mean), and most where the defect rearranges the film widely. Nine more had saddles whose filled level lay over r²SCAN's conduction edge or within 0.3 eV of it, and at least four of those ionised. Even with their electrons kept at the defect, the nine fell by 25% on average (17% in HSE06 at those structures), and two by over 75%. We found no measured barrier or rate that is known to be this defect's, so these values are unchecked. Models of films' anneals and transistors' drift that were built on like calculations have missed their tests against measurements."], "members": [{"member": "cooled at 3 K/ps", "note": "Over 31 of 32 sites, with a standard error of about 0.06.", "r²SCAN": 0.7, "HSE06": 0.72, "DD-PBE0": 0.73, "HISS": 0.78, "HSE06, relaxed": 0.73}, {"member": "cooled at 10 K/ps", "note": "Over 58 of 64 sites, with a standard error of about 0.04.", "r²SCAN": 0.58, "HSE06": 0.61, "DD-PBE0": 0.63, "HISS": 0.67, "HSE06, relaxed": 0.61}, {"member": "cooled at 270 K/ps", "note": "Over 27 of 32 sites, with a standard error of about 0.05.", "r²SCAN": 0.6, "HSE06": 0.6, "DD-PBE0": 0.61, "HISS": 0.62, "HSE06, relaxed": 0.6}], "agreement": {"margin": 0.09, "all methods": {"on_each_member's_sign": {"agree": 3, "disagree": 0}, "on_each_pair's_order": {"agree": 2, "disagree": 0, "too_close_to_tell": 1}}, "HSE06 against r²SCAN": {"on_each_member's_sign": {"agree": 3, "disagree": 0}, "on_each_pair's_order": {"agree": 2, "disagree": 0, "too_close_to_tell": 1}, "mean_difference": 0.0167, "mean_absolute_difference_as_percent_of_the_mean_size": 2.7, "mean_absolute_difference_in_changes_between_members_as_percent_of_their_mean_size": null}, "DD-PBE0 against r²SCAN": {"on_each_member's_sign": {"agree": 3, "disagree": 0}, "on_each_pair's_order": {"agree": 2, "disagree": 0, "too_close_to_tell": 1}, "mean_difference": 0.03, "mean_absolute_difference_as_percent_of_the_mean_size": 4.8, "mean_absolute_difference_in_changes_between_members_as_percent_of_their_mean_size": null}, "HISS against r²SCAN": {"on_each_member's_sign": {"agree": 3, "disagree": 0}, "on_each_pair's_order": {"agree": 2, "disagree": 0, "too_close_to_tell": 1}, "mean_difference": 0.0633, "mean_absolute_difference_as_percent_of_the_mean_size": 10.1, "mean_absolute_difference_in_changes_between_members_as_percent_of_their_mean_size": null}, "HSE06, relaxed against r²SCAN": {"on_each_member's_sign": {"agree": 3, "disagree": 0}, "on_each_pair's_order": {"agree": 2, "disagree": 0, "too_close_to_tell": 1}, "mean_difference": 0.02, "mean_absolute_difference_as_percent_of_the_mean_size": 3.2, "mean_absolute_difference_in_changes_between_members_as_percent_of_their_mean_size": null}}}, {"quantity": "the mean over sites of log10 of the rate per second of the lowest hop found at charge +2 (the vacancy moves), at 400 °C", "methods_and_checks": ["Plane-wave PAW DFT, in periodic amorphous cells of about 72 metal atoms that a learned potential quenched and r²SCAN relaxed. r²SCAN found the structures, and the hybrids are single points there. DD-PBE0 has 1/ε∞ of exact exchange, and HISS is a double range-separated hybrid. \"HSE06, relaxed\" is no single point, but has each structure converged again in HSE06. At each charge DFT relaxed starting structures about the site, and for a full shell that stayed there a learned potential proposed more. The lowest form at the site was taken, which needn't be the lowest in the cell. Where hops were searched, it then settled, step by step, into any lower minimum that it reaches with its electrons kept, either over less than 0.2 eV or, if that minimum is no hop away, by a way no higher than its lowest hop. Values are for the settled form unless they say otherwise. A vacancy lies at that O site of the perfect film which is left over when all O are matched to those by the least movement, so it can move while trapped electrons stay on some of the same metals. An ionised one often settles at another site, and its main level then includes that move. Annealing, which wasn't done, would let an ionised one find lower sites and the glass close up further about it, and so raise its levels. A hop moves an O or H by over 1.5 Å to another site, or changes what an H is bonded to. It keeps any trapped electrons at every minimum and saddle on its way, and in r²SCAN has a barrier back of at least 0.15 eV. Its barrier is r²SCAN's highest saddle over the start, with no zero-point energy or correction for images. Where it has several, those within 0.1 eV of that one were tested too, and some lower ones, as where its prefactor is large. Its rate adds the waiting time over any of them that lengthens the wait by a quarter or more in some method. An untested one may still be the slowest. A rate is along that one way, and counts no time in any minimum but the start. A hop's end may fall further. A single hop may be undone, so these aren't the activation energies of diffusion. A hop is a site's lowest of its sort in r²SCAN, even where the defect would sooner ionise. A site has no value where none of that sort was converged, and may have none where its search suggests a lower one, so those that have one needn't be typical. Nor has it one in a method in which the hop is shallow, with a filled level at its start or a counted saddle over the conduction edge or within 0.3 eV of it. Rates are from harmonic transition-state theory with quantum modes and no thermal expansion, times Skodje and Truhlar's tunnelling factor for a parabolic barrier. A prefactor is one saddle's rate divided by exp(−barrier/kT), so it includes the zero-point energy, which the barrier leaves out. Every method's rate has r²SCAN's prefactor, in which any other mode within 15 cm⁻¹ of zero counts as 15. Two sites of a cell that give the same values, as where they lead to one form, count once. The methods share their sites, so they can agree on a difference that is only the sites' scatter, and the margin is only about one standard error of a difference. Against the RPA at the same structures, 36 barriers of defects with H were on average 12% lower in r²SCAN, and 7 to 8% in HSE06 and DD-PBE0, while HISS's scattered by 12%. For 24 of bare vacancies, the root mean square difference was 5% in HSE06 and DD-PBE0, 10% in r²SCAN and 14% in HISS. Converged again in cells eight times as large, in r²SCAN at the lower cutoff, 61 barriers moved by 0.10 eV (root mean square; 12% of their mean), and most where the defect rearranges the film widely. Nine more had saddles whose filled level lay over r²SCAN's conduction edge or within 0.3 eV of it, and at least four of those ionised. Even with their electrons kept at the defect, the nine fell by 25% on average (17% in HSE06 at those structures), and two by over 75%. We found no measured barrier or rate that is known to be this defect's, so these values are unchecked. Models of films' anneals and transistors' drift that were built on like calculations have missed their tests against measurements."], "members": [{"member": "cooled at 3 K/ps", "note": "Over 29 of 32 sites, with a standard error of about 0.48.", "r²SCAN": 7.6, "HSE06": 7.5, "DD-PBE0": 7.4, "HISS": 7.0, "HSE06, relaxed": 7.5}, {"member": "cooled at 10 K/ps", "note": "Over 58 of 64 sites, with a standard error of about 0.24. At 1 of the 64 sites the hop is too fast for the theory in some method, and the mean takes its formula's rate all the same, up to kT/h.", "r²SCAN": 8.7, "HSE06": 8.5, "DD-PBE0": 8.4, "HISS": 8.0, "HSE06, relaxed": 8.5}, {"member": "cooled at 270 K/ps", "note": "Over 27 of 32 sites, with a standard error of about 0.37. At 1 of the 32 sites the hop is too fast for the theory in some method, and the mean takes its formula's rate all the same, up to kT/h.", "r²SCAN": 8.1, "HSE06": 8.0, "DD-PBE0": 8.0, "HISS": 7.8, "HSE06, relaxed": 8.0}], "agreement": {"margin": 0.68, "all methods": {"on_each_member's_sign": {"agree": 3, "disagree": 0}, "on_each_pair's_order": {"agree": 1, "disagree": 0, "too_close_to_tell": 2}}, "HSE06 against r²SCAN": {"on_each_member's_sign": {"agree": 3, "disagree": 0}, "on_each_pair's_order": {"agree": 1, "disagree": 0, "too_close_to_tell": 2}, "mean_difference": -0.133, "mean_absolute_difference_as_percent_of_the_mean_size": 1.6, "mean_absolute_difference_in_changes_between_members_as_percent_of_their_mean_size": 9.1}, "DD-PBE0 against r²SCAN": {"on_each_member's_sign": {"agree": 3, "disagree": 0}, "on_each_pair's_order": {"agree": 1, "disagree": 0, "too_close_to_tell": 2}, "mean_difference": -0.2, "mean_absolute_difference_as_percent_of_the_mean_size": 2.5, "mean_absolute_difference_in_changes_between_members_as_percent_of_their_mean_size": 18.2}, "HISS against r²SCAN": {"on_each_member's_sign": {"agree": 3, "disagree": 0}, "on_each_pair's_order": {"agree": 1, "disagree": 0, "too_close_to_tell": 2}, "mean_difference": -0.533, "mean_absolute_difference_as_percent_of_the_mean_size": 6.6, "mean_absolute_difference_in_changes_between_members_as_percent_of_their_mean_size": 36.4}, "HSE06, relaxed against r²SCAN": {"on_each_member's_sign": {"agree": 3, "disagree": 0}, "on_each_pair's_order": {"agree": 1, "disagree": 0, "too_close_to_tell": 2}, "mean_difference": -0.133, "mean_absolute_difference_as_percent_of_the_mean_size": 1.6, "mean_absolute_difference_in_changes_between_members_as_percent_of_their_mean_size": 9.1}}}, {"quantity": "the mean over sites of the barrier of the lowest hop found at charge 0 (the vacancy moves), in eV", "methods_and_checks": ["Plane-wave PAW DFT, in periodic amorphous cells of about 72 metal atoms that a learned potential quenched and r²SCAN relaxed. r²SCAN found the structures, and the hybrids are single points there. DD-PBE0 has 1/ε∞ of exact exchange, and HISS is a double range-separated hybrid. \"HSE06, relaxed\" is no single point, but has each structure converged again in HSE06. At each charge DFT relaxed starting structures about the site, and for a full shell that stayed there a learned potential proposed more. The lowest form at the site was taken, which needn't be the lowest in the cell. Where hops were searched, it then settled, step by step, into any lower minimum that it reaches with its electrons kept, either over less than 0.2 eV or, if that minimum is no hop away, by a way no higher than its lowest hop. Values are for the settled form unless they say otherwise. A vacancy lies at that O site of the perfect film which is left over when all O are matched to those by the least movement, so it can move while trapped electrons stay on some of the same metals. An ionised one often settles at another site, and its main level then includes that move. Annealing, which wasn't done, would let an ionised one find lower sites and the glass close up further about it, and so raise its levels. A hop moves an O or H by over 1.5 Å to another site, or changes what an H is bonded to. It keeps any trapped electrons at every minimum and saddle on its way, and in r²SCAN has a barrier back of at least 0.15 eV. Its barrier is r²SCAN's highest saddle over the start, with no zero-point energy or correction for images. Where it has several, those within 0.1 eV of that one were tested too, and some lower ones, as where its prefactor is large. Its rate adds the waiting time over any of them that lengthens the wait by a quarter or more in some method. An untested one may still be the slowest. A rate is along that one way, and counts no time in any minimum but the start. A hop's end may fall further. A single hop may be undone, so these aren't the activation energies of diffusion. A hop is a site's lowest of its sort in r²SCAN, even where the defect would sooner ionise. A site has no value where none of that sort was converged, and may have none where its search suggests a lower one, so those that have one needn't be typical. Nor has it one in a method in which the hop is shallow, with a filled level at its start or a counted saddle over the conduction edge or within 0.3 eV of it. Two sites of a cell that give the same values, as where they lead to one form, count once. The methods share their sites, so they can agree on a difference that is only the sites' scatter, and the margin is only about one standard error of a difference. Against the RPA at the same structures, 36 barriers of defects with H were on average 12% lower in r²SCAN, and 7 to 8% in HSE06 and DD-PBE0, while HISS's scattered by 12%. For 24 of bare vacancies, the root mean square difference was 5% in HSE06 and DD-PBE0, 10% in r²SCAN and 14% in HISS. Converged again in cells eight times as large, in r²SCAN at the lower cutoff, 61 barriers moved by 0.10 eV (root mean square; 12% of their mean), and most where the defect rearranges the film widely. Nine more had saddles whose filled level lay over r²SCAN's conduction edge or within 0.3 eV of it, and at least four of those ionised. Even with their electrons kept at the defect, the nine fell by 25% on average (17% in HSE06 at those structures), and two by over 75%. We found no measured barrier or rate that is known to be this defect's, so these values are unchecked. Models of films' anneals and transistors' drift that were built on like calculations have missed their tests against measurements."], "members": [{"member": "cooled at 3 K/ps", "note": "Over 23 of 32 sites, with a standard error of about 0.09. In r²SCAN the defect would probably ionise first at 21 of them, and the hop is shallow at 18 of them, where a larger cell would probably lower its barrier.", "DD-PBE0": 1.73}, {"member": "cooled at 10 K/ps", "note": "Over 44 of 64 sites, with a standard error of about 0.10. In r²SCAN the defect would probably ionise first at 38 of them, and the hop is shallow at 34 of them, where a larger cell would probably lower its barrier.", "DD-PBE0": 1.75}, {"member": "cooled at 270 K/ps", "note": "Over 18 of 32 sites, with a standard error of about 0.16. In r²SCAN the defect would probably ionise first at 16 of them, and the hop is shallow at 15 of them, where a larger cell would probably lower its barrier.", "DD-PBE0": 1.7, "HISS": 1.94}]}, {"quantity": "the mean over sites of log10 of the rate per second of the lowest hop found at charge 0 (the vacancy moves), at 400 °C", "methods_and_checks": ["Plane-wave PAW DFT, in periodic amorphous cells of about 72 metal atoms that a learned potential quenched and r²SCAN relaxed. r²SCAN found the structures, and the hybrids are single points there. DD-PBE0 has 1/ε∞ of exact exchange, and HISS is a double range-separated hybrid. \"HSE06, relaxed\" is no single point, but has each structure converged again in HSE06. At each charge DFT relaxed starting structures about the site, and for a full shell that stayed there a learned potential proposed more. The lowest form at the site was taken, which needn't be the lowest in the cell. Where hops were searched, it then settled, step by step, into any lower minimum that it reaches with its electrons kept, either over less than 0.2 eV or, if that minimum is no hop away, by a way no higher than its lowest hop. Values are for the settled form unless they say otherwise. A vacancy lies at that O site of the perfect film which is left over when all O are matched to those by the least movement, so it can move while trapped electrons stay on some of the same metals. An ionised one often settles at another site, and its main level then includes that move. Annealing, which wasn't done, would let an ionised one find lower sites and the glass close up further about it, and so raise its levels. A hop moves an O or H by over 1.5 Å to another site, or changes what an H is bonded to. It keeps any trapped electrons at every minimum and saddle on its way, and in r²SCAN has a barrier back of at least 0.15 eV. Its barrier is r²SCAN's highest saddle over the start, with no zero-point energy or correction for images. Where it has several, those within 0.1 eV of that one were tested too, and some lower ones, as where its prefactor is large. Its rate adds the waiting time over any of them that lengthens the wait by a quarter or more in some method. An untested one may still be the slowest. A rate is along that one way, and counts no time in any minimum but the start. A hop's end may fall further. A single hop may be undone, so these aren't the activation energies of diffusion. A hop is a site's lowest of its sort in r²SCAN, even where the defect would sooner ionise. A site has no value where none of that sort was converged, and may have none where its search suggests a lower one, so those that have one needn't be typical. Nor has it one in a method in which the hop is shallow, with a filled level at its start or a counted saddle over the conduction edge or within 0.3 eV of it. Rates are from harmonic transition-state theory with quantum modes and no thermal expansion, times Skodje and Truhlar's tunnelling factor for a parabolic barrier. A prefactor is one saddle's rate divided by exp(−barrier/kT), so it includes the zero-point energy, which the barrier leaves out. Every method's rate has r²SCAN's prefactor, in which any other mode within 15 cm⁻¹ of zero counts as 15. Two sites of a cell that give the same values, as where they lead to one form, count once. The methods share their sites, so they can agree on a difference that is only the sites' scatter, and the margin is only about one standard error of a difference. Against the RPA at the same structures, 36 barriers of defects with H were on average 12% lower in r²SCAN, and 7 to 8% in HSE06 and DD-PBE0, while HISS's scattered by 12%. For 24 of bare vacancies, the root mean square difference was 5% in HSE06 and DD-PBE0, 10% in r²SCAN and 14% in HISS. Converged again in cells eight times as large, in r²SCAN at the lower cutoff, 61 barriers moved by 0.10 eV (root mean square; 12% of their mean), and most where the defect rearranges the film widely. Nine more had saddles whose filled level lay over r²SCAN's conduction edge or within 0.3 eV of it, and at least four of those ionised. Even with their electrons kept at the defect, the nine fell by 25% on average (17% in HSE06 at those structures), and two by over 75%. We found no measured barrier or rate that is known to be this defect's, so these values are unchecked. Models of films' anneals and transistors' drift that were built on like calculations have missed their tests against measurements."], "members": [{"member": "cooled at 3 K/ps", "note": "Over 23 of 32 sites, with a standard error of about 0.69. In r²SCAN the defect would probably ionise first at 21 of them, and the hop is shallow at 18 of them, where a larger cell would probably lower its barrier.", "DD-PBE0": 1.0}, {"member": "cooled at 10 K/ps", "note": "Over 44 of 64 sites, with a standard error of about 0.66. In r²SCAN the defect would probably ionise first at 38 of them, and the hop is shallow at 34 of them, where a larger cell would probably lower its barrier.", "DD-PBE0": 0.7}, {"member": "cooled at 270 K/ps", "note": "Over 18 of 32 sites, with a standard error of about 1.15. In r²SCAN the defect would probably ionise first at 16 of them, and the hop is shallow at 15 of them, where a larger cell would probably lower its barrier.", "DD-PBE0": 1.4, "HISS": -0.4}]}]}